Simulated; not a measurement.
{"formula": "ScSe2S", "space_group": "Cmcm", "property": "plasma frequency and Fermi velocity", "method": {"name": "r²SCAN+rVV10", "program": "The DFT code and BoltzTraP2 26.3.1", "known_error": "In our tests on 28 metals, its plasma frequencies missed the measured ones by 13% in the median and were mostly too high, most of all in the magnets Fe and FeSn, at 1.7 and 2.6 times the measured."}, "notes": ["BoltzTraP2 interpolated the bands from 1584 irreducible k-points. The sums over the Fermi surface are at 300 K, without spin–orbit coupling. The plasma frequency is Drude's, unscreened. All electrons are taken to have one mean free path λ, which isn't calculated. Correlations that make electrons heavier are left out."], "values": {"plasma_frequency_eV": 7.33, "rms_fermi_velocity_1e5_m_per_s": 17.2, "resistivity_times_mean_free_path_1e-16_ohm_m2": 15.7, "lowest_plasma_frequency_eV": 0.38, "highest_plasma_frequency_eV": 9.01, "resistivity_times_mean_free_path_along_best_axis_1e-16_ohm_m2": 10.4, "resistivity_times_mean_free_path_along_worst_axis_1e-16_ohm_m2": null}, "structure": {"cell": {"a": 3.739, "b": 22.869, "c": 3.754}, "sites": [["Sc", "4c", 0, 0.178, 0.25], ["Se", "4c", 0, 0.5773, 0.25], ["Se", "4c", 0, 0.9225, 0.25], ["S", "4c", 0, 0.2928, 0.25]], "relaxed_in": "r²SCAN+rVV10", "starting_structure": "a calculated one from the Alexandria database"}, "ground_state": {"method": "r²SCAN+rVV10", "program": "dft", "energy_above_hull_meV_per_atom": 95, "magnetic_order": "none"}, "notes_on_the_results": {"notes": ["The plasma frequency is 9.01 eV along c, 8.94 along a and 0.38 along b, with a root mean square of 7.33. On their own k-mesh, these sums have 0.14 states per eV and atom at the Fermi level.", "The resistivity times λ is 10.4 × 10⁻¹⁶ Ω m² along c, 10.6 along a and 5100 along b, with a harmonic mean of 15.7. A product of over 999 isn't given as a value, since it is only rough, and the k-mesh's noise can make it far too low."]}, "run_times": {"this_property": ["r²SCAN+rVV10 single point with band energies, 5 runs (8 atoms, 432 k-points): from 13 s (bands at 108 k-points) to 49 s (bands at 320 k-points) on 4 vCPUs, summing to 2.6 min.", "r²SCAN+rVV10 single point with band energies, 2 runs (8 atoms, 432 k-points): 16 s (bands at 320 k-points) and 22 s (bands at 1,584 k-points) on 16 vCPUs (AMD EPYC).", "BoltzTraP2, band interpolation and Boltzmann transport, 4 runs (8 atoms, 4 bands): from 9 s (108 irreducible k-points) to 16 s (1,584 irreducible k-points) on 4 vCPUs (Intel Xeon), summing to 43 s.", "Together these used 23 vCPU-minutes."]}}